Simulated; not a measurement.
{"formula": "La2GdMg3Rh2Pt", "space_group": "Amm2", "property": "relaxed structure and formation energy", "method": {"name": "r²SCAN", "program": "dft", "known_error": "On alloys and other crystals with few anions or none in our tests, it missed measured formation enthalpies by 0.05 eV per atom and volumes by 1.5% on average. Its competing phases and elements may have used any of our builds. Put on one zero, their energies agreed within 0.13 meV per atom in nine of ten, but about one magnetic run in fifty ended in another state."}, "notes": ["A learned potential took the relaxation's first steps, and DFT finished it. No distortion of lower symmetry was looked for, except any that an order of spins or orbitals brings, so the crystal may be unstable against one.", "The values with spin–orbit coupling rest on a further run, with no atom moved and the spins started along c. All the others leave it out.", "The hull is built from a list of measured and predicted phases of these elements, in the same method. Most of those were relaxed by a learned potential and then loosely by DFT, which in a few left the potential's cell as it was.", "In our tests the cohesive energies of 22 transition metals missed by 0.4 eV per atom on average, and a compound carries its elements' errors in proportion.", "The states at the Fermi level are averaged over about 0.1 eV.", "A label such as Mg1 counts that element's sites, in the structure's order.", "Our list of phases has no other structure of this formula, so none was compared.", "r²SCAN can choose the wrong magnetic order in a metal."], "caution": "Some of these results are doubtful; see the notes after them.", "structure": {"cell": {"a": 4.107, "b": 13.163, "c": 7.41}, "sites": [["La", "4d", 0, 0.2099, 0], ["Gd", "2a", 0, 0, 0.3724], ["Mg", "2b", 0.5, 0, 0.0294], ["Mg", "4e", 0.5, 0.1161, 0.6643], ["Rh", "4e", 0.5, 0.1646, 0.2839], ["Pt", "2a", 0, 0, 0.78]], "relaxed_in": "r²SCAN", "before_relaxation": {"source": "a calculated one from the Open Quantum Materials Database", "space_group": "Amm2", "cell": {"a": 4.124, "b": 13.113, "c": 7.443}, "sites": [["La", "4d", 0, 0.2089, 0], ["Gd", "2a", 0, 0, 0.378], ["Mg", "2b", 0.5, 0, 0.0344], ["Mg", "4e", 0.5, 0.1179, 0.6666], ["Rh", "4e", 0.5, 0.1643, 0.2886], ["Pt", "2a", 0, 0, 0.7835]]}}, "values": {"formation_energy_eV_per_atom": -0.731, "energy_above_hull_meV_per_atom": 4, "cohesive_energy_eV_per_atom": 4.46, "band_gap_eV": 0.0, "states_at_fermi_level_per_eV_per_atom": 0.56, "unenhanced_sommerfeld_coefficient_mJ_per_K2_per_mol_of_atoms": 1.31, "density_g_per_cm3": 7.54, "volume_Å3_per_atom": 22.25, "magnetic_order": "ferromagnetic", "kind_of_order_is_decided_in_this_method": false, "net_moment_μB_per_formula_unit": 7.43, "formation_energy_with_spin_orbit_eV_per_atom": -0.725, "band_gap_with_spin_orbit_eV": 0.0, "states_at_fermi_level_with_spin_orbit_per_eV_per_atom": 0.55, "dimensions_of_bonding": 3, "is_polar": true, "nearest_neighbours_Å": {"Mg–Pt": 2.7, "Mg–Rh": 2.87, "La–Rh": 3.0, "Gd–Pt": 3.02}, "neighbours": {"La": "4 Rh (2 at 3.00 and 2 at 3.08 Å), 1 Pt at 3.21 Å, 6 Mg (2 at 3.31 and 4 at 3.45 Å), 2 La at 3.85 Å and 2 Gd at 3.91 and 3.93 Å", "Gd": "1 Pt at 3.02 Å, 4 Rh at 3.06 Å, 6 Mg (2 at 3.27 and 4 at 3.35 Å) and 4 La (2 at 3.91 and 2 at 3.93 Å)", "Mg1": "2 Pt at 2.76 Å, 2 Rh at 2.87 Å, 2 Mg at 3.11 Å, 2 Gd at 3.27 Å and 4 La at 3.45 Å", "Mg2": "2 Pt at 2.70 Å, 2 Rh at 2.89 and 3.02 Å, 2 Mg at 3.06 and 3.11 Å, 4 La (2 at 3.31 and 2 at 3.45 Å) and 2 Gd at 3.35 Å", "Rh": "3 Mg (1 at 2.87, 1 at 2.89 and 1 at 3.02 Å), 4 La (2 at 3.00 and 2 at 3.08 Å) and 2 Gd at 3.06 Å", "Pt": "6 Mg (4 at 2.70 and 2 at 2.76 Å), 1 Gd at 3.02 Å and 2 La at 3.21 Å"}, "lowest_mixture_of_other_formulas": [{"formula": "LaMgRh", "space_group": "Pnma", "share_of_atoms": 0.667, "formation_energy_eV_per_atom": -0.62, "structure_is_from": "the Materials Project"}, {"formula": "GdMgPt", "space_group": "P-62m", "share_of_atoms": 0.333, "formation_energy_eV_per_atom": -0.966, "structure_is_from": "the Materials Project"}], "energy_above_that_mixture_meV_per_atom": 4}, "notes_on_the_results": {"notes": ["The formation energy is relative to double hcp La, ferromagnetic hcp Gd, hcp Mg, fcc Rh and fcc Pt.", "The magnetic order is undecided, since the lowest states are too close to rank with confidence."]}, "run_times": {"relaxation_and_ground_state": ["The learned potential PET-OMat, first guess at the structure, which DFT may not use (9 atoms): 7 s on 4 vCPUs (Intel Xeon).", "r²SCAN single point, 4 runs (9 atoms, spin-polarised): from 36 s (168 k-points, light settings) to 42 s (54 k-points) on 4 vCPUs (Intel Xeon), summing to 2.6 min.", "r²SCAN single point, 9 runs (spin-polarised): from 15 s (9 atoms, 288 k-points, light settings) to 2.7 min (18 atoms, 240 k-points) on 16 vCPUs (Intel Xeon), summing to 7.4 min.", "r²SCAN relaxation (9 atoms, 180 k-points, spin-polarised, 5 steps): 30 s on 16 vCPUs (Intel Xeon).", "r²SCAN single point with band energies (9 atoms, 480 k-points, bands at 197 k-points, spin-polarised): 57 s on 16 vCPUs (Intel Xeon).", "r²SCAN single point with density of states (9 atoms, 96 k-points, 768-point k-mesh for the density of states, spin-polarised): 26 s on 16 vCPUs (Intel Xeon).", "r²SCAN+SOC single point with density of states (9 atoms, 96 k-points, 768-point k-mesh for the density of states): 76 s on 16 vCPUs (Intel Xeon).", "Together these used 3.0 vCPU-hours."]}}